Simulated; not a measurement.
{"formula": "BaNb2O3(PO4)2", "space_group": "R-3c", "property": "large polarons", "method": {"name": "r²SCAN, by Fröhlich's model and Feynman's solution of it, from the band masses, the Born charges and the vibrations at Γ", "program": "dft", "known_error": "In our tests on six simple semiconductors and halides, the electrons' coupling lay within 20% of the value that follows from measurements in five (listed by Devreese, arXiv:cond-mat/0004497) and was half of it in CuCl (whose measured phonon we took from memory), and holes, edges of d or f bands and compounds of Pb, Bi or Po weren't tested."}, "notes": ["Masses are in electron masses, at the polar phonons' energy from each band edge, and α is the Fröhlich coupling. The model leaves out short-range forces, which can trap a carrier whatever its α.", "The remaining notes are on the crystal's structure and ground state.", "In a wide-gap oxide of Ti, V, Nb, Ta, Mo or W, the gap in r²SCAN is typically 0 to 15% below the measured edge of absorption, by our tests."], "values": {"electron_frohlich_coupling": null, "electron_polaron_binding_meV": null, "electron_polaron_mass_m_e": null, "hole_frohlich_coupling": 7.57, "hole_polaron_binding_meV": null, "hole_polaron_mass_m_e": null, "mean_longitudinal_polar_phonon_meV": 70}, "structure": {"cell": {"a": 5.089, "c": 59.069}, "sites": [["Ba", "6b", 0, 0, 0], ["Nb", "12c", 0, 0, 0.0656], ["P", "12c", 0, 0, 0.2009], ["O", "12c", 0, 0, 0.1754], ["O", "18e", 0.3856, 0, 0.25], ["O", "36f", 0.0138, 0.4339, 0.3765]], "relaxed_in": "r²SCAN", "starting_structure": "a calculated one from the Materials Cloud three-dimensional crystals database, as copied in the data set Massive Atomic Diversity"}, "ground_state": {"method": "r²SCAN", "program": "dft", "energy_above_hull_meV_per_atom": 0, "magnetic_order": "none"}, "notes_on_the_results": {"notes": ["ε∞ is 3.80 and ε₀ is 25.5, and 1/ε∞ − 1/ε₀, as a mean over directions, is 0.223. The longitudinal polar modes that screen most lie between 32 and 142 meV. One mean stands for them only roughly.", "Electrons, at Γ: by our interpolation, one of their bands is flat, or curves the other way, in some direction, so no mass is given, and the model isn't applied.", "Holes, at Γ: the conductivity mass is 10, and α uses ⟨√m⟩² = 5.5, over 2 bands. Summed over the polar modes, α is 7.57, and with a mean phonon of 72 meV the length √(ħ/2mω) is 3.1 Å. The polaron is bound by 644 meV, and its mass is 280. With the band's anisotropy, the coupling adds to the polaron's mass, to first order, as α = 8.70 would in a round band. The bands' mixing, which is left out, would make the polaron heavier. By direction and band, the masses run from about 2.4 to 12 or more, so one mass stands for them only roughly. The polaron's binding and mass count as no value, since so strongly coupled a carrier may well trap itself and hop, which a large polaron's model doesn't describe. Many carriers would lie further from the edge than the band was followed, so the conductivity mass and the polaron's mass are rough.", "Each band within 0.12 eV of an edge is calculated out to 0.4 Å⁻¹ from it, and interpolated smoothly between the calculated directions. The conductivity mass is from the carriers' mean squared speed in those bands, by Boltzmann's weights. Their kT is set to two fifths of the phonons' energy, so that a parabolic band's current would be carried at that energy.", "For the coupling and the range of masses, a band is taken as a parabola in each direction, which understates α and the polaron's mass where it flattens further out. Where it doesn't reach the phonons' energy, the parabola is fitted where it comes nearest to that, and is rough. In the coupling, a split-off band counts by its Boltzmann factor at 300 K, or is left out if it's over 0.04 eV away and flat in some direction. A polaron's mass is the conductivity mass times the factor that Feynman's whole solution gives for the ellipsoid that best fits its band."]}, "run_times": {"this_property": ["r²SCAN DFPT Γ-point phonons, permittivity and Born charges with their ground state (32 atoms, 25 k-points, further k-points of its own for the field's response): 1.8 min on 16 vCPUs (AMD EPYC).", "r²SCAN single point with band energies (32 atoms, 25 k-points, bands at 56 k-points): 15 s on 16 vCPUs (AMD EPYC).", "r²SCAN single point with band energies, 4 runs (32 atoms, 25 k-points): from 12 s (bands at 5 k-points) to 2.0 min (bands at 169 k-points) on 4 vCPUs, summing to 2.9 min.", "Together these used 44 vCPU-minutes."]}}